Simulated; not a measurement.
{"formula": "C16H15ClN2O6", "space_group": "P-1", "property": "orbital make-up of the electronic states", "method": {"name": "r²SCAN+rVV10, with Löwdin's projections of the states", "program": "our DFT code", "known_error": "In our tests on 61 crystals, our DFT code and VASP agreed within 0.05 eV on a centre and 1 point on a share nine times in ten, but another choice of orbitals often changes a share by 10 to 60% of itself, and typically moves a centre by 0.1 eV, or by 0.3 for an early metal's d and 0.7 for a metal's p."}, "notes": ["Our DFT code projects the states on free atoms' orbitals, made orthogonal by Löwdin's method, and our own script averages over energy, so counts and shares are approximate.", "A shell's centre is the mean energy of the middle 80% of its filled states, over all its element's atoms, and its marks are the means around their 10% and 90% points. Its count includes its share of the bonds, so a formally empty shell has one too.", "Energies are from the valence-band top, and states are counted down to −12 eV. A shell may have gaps between its marks, so its centre is a mean and needn't be a level. Weight in a distant band can pull a mark far out, and the centre too.", "The shares of the highest filled and the lowest empty state are means over any states that are degenerate with them. Those within 0.3 eV can differ, since a flatter band nearby can outweigh that state.", "The rest of the states lies in shells that aren't named, such as most elements' outer s, or in no orbital, as between the atoms."], "caution": "Some of these results are doubtful; see the notes after them.", "structure": {"cell": {"a": 7.545, "b": 8.132, "c": 13.084, "alpha": 74.67, "beta": 79.18, "gamma": 85.72}, "sites": [["C", "2i", 0.01, 0.2034, 0.3925], ["C", "2i", 0.0376, 0.7059, 0.4415], ["C", "2i", 0.0979, 0.7174, 0.5348], ["C", "2i", 0.0956, 0.8913, 0.8626], ["C", "2i", 0.1345, 0.2267, 0.5746], ["C", "2i", 0.1442, 0.6237, 0.3583], ["C", "2i", 0.1778, 0.1374, 0.4134], ["C", "2i", 0.1915, 0.8726, 0.9561], ["C", "2i", 0.239, 0.3727, 0.9538], ["C", "2i", 0.2439, 0.1488, 0.5031], ["C", "2i", 0.2757, 0.3257, 0.8577], ["C", "2i", 0.3078, 0.3972, 0.1254], ["C", "2i", 0.3583, 0.3333, 0.0274], ["C", "2i", 0.4349, 0.2347, 0.8336], ["C", "2i", 0.4439, 0.8072, 0.0953], ["C", "2i", 0.4798, 0.7575, 0.999], ["H", "2i", 0.0327, 0.0398, 0.1251], ["H", "2i", 0.0364, 0.8071, 0.6787], ["H", "2i", 0.0675, 0.7664, 0.8536], ["H", "2i", 0.1214, 0.5721, 0.2221], ["H", "2i", 0.1182, 0.7922, 0.0306], ["H", "2i", 0.1163, 0.444, 0.9734], ["H", "2i", 0.1774, 0.9631, 0.7883], ["H", "2i", 0.1817, 0.2373, 0.6455], ["H", "2i", 0.1815, 0.3599, 0.802], ["H", "2i", 0.2141, 0.9968, 0.9683], ["H", "2i", 0.3213, 0.8779, 0.1159], ["H", "2i", 0.3759, 0.0971, 0.5169], ["H", "2i", 0.3882, 0.4329, 0.2572], ["H", "2i", 0.4666, 0.195, 0.7593], ["H", "2i", 0.4571, 0.6793, 0.8208], ["O", "2i", 0.0652, 0.647, 0.2741], ["O", "2i", 0.1581, 0.4743, 0.1406], ["O", "2i", 0.2215, 0.0227, 0.2665], ["O", "2i", 0.2856, 0.5426, 0.3688], ["O", "2i", 0.3636, 0.7917, 0.9287], ["O", "2i", 0.442, 0.0025, 0.3542], ["N", "2i", 0.2885, 0.0482, 0.339], ["N", "2i", 0.4195, 0.3743, 0.1958], ["Cl", "2i", 0.3063, 0.6394, 0.5652]], "relaxed_in": "r²SCAN+rVV10", "starting_structure": "a measured one from the Crystallography Open Database"}, "values": {"filled_shells": {"C 2p": {"electrons_per_atom": 2.7, "centre_eV": -5.11, "lower_mark_eV": -9.6, "upper_mark_eV": -1.4}, "H 1s": {"electrons_per_atom": 0.7, "centre_eV": -5.95, "lower_mark_eV": -10.3, "upper_mark_eV": -2.9}, "O 2p": {"electrons_per_atom": 4.5, "centre_eV": -4.07, "lower_mark_eV": -8.8, "upper_mark_eV": -1.3}, "N 2p": {"electrons_per_atom": 3.0, "centre_eV": -6.63, "lower_mark_eV": -9.5, "upper_mark_eV": -1.3}, "Cl 3p": {"electrons_per_atom": 5.0, "centre_eV": -3.33, "lower_mark_eV": -6.6, "upper_mark_eV": -1.2}}, "shares_within_0.3_eV_of_the_valence_band_top_percent": {"C 2p": 71, "O 2p": 24, "H 1s": 3, "N 2p": 1, "the rest": 1}, "shares_within_0.3_eV_of_the_conduction_band_bottom_percent": {"O 2p": 41, "C 2p": 34, "N 2p": 22, "the rest": 3}, "shares_of_the_highest_filled_state_percent": {"C 2p": 74, "O 2p": 21, "H 1s": 2, "N 2p": 1, "the rest": 1}, "shares_of_the_lowest_empty_state_percent": {"O 2p": 39, "C 2p": 37, "N 2p": 20, "the rest": 3}}, "ground_state": {"method": "r²SCAN+rVV10", "program": "our DFT code", "energy_above_hull_meV_per_atom": 310, "magnetic_order": "none"}, "notes_on_the_results": {"notes": ["What a shell has below the lowest energy that is counted, as in the 2s bands of N, O and F, is left out, so its count can be short. That limit may run through a band here, so the marks and centres of H 1s may depend on it.", "The remaining notes are on the crystal's structure and ground state.", "Its volume ends 6% smaller than in the measured structure from which it began. The calculation leaves out thermal and zero-point expansion.", "In our tests on crystals of molecules, so narrow a gap in r²SCAN+rVV10 was typically 25 to 40% narrower than HSE06's, which may itself be too narrow."]}, "run_times": {"this_property": ["Our DFT code, r²SCAN+rVV10 single point with density of states (80 atoms, 48 k-points, 280-point k-mesh for the density of states): 6.9 min on 16 vCPUs (Intel Xeon)."]}}